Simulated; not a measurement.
{"formula": "Co2FeSi", "space_group": "Fm-3m", "property": "relaxed structure and ground state", "method": {"name": "MS2", "program": "VASP 6.6.1", "in_general": "The crystal is relaxed with density functional theory in VASP, a plane-wave PAW code, using MS2, a meta-GGA functional, with spin. DFT starts from a learned potential's guess (PET-MAD or PET-OMat) where that lies near the starting structure, and from the starting structure too where the guess goes far. A few collinear magnetic orders are tried wherever a moment survives, and the relaxation keeps the starting symmetry unless such an order lowers it. All this is at 0 K, for perfectly ordered crystals, without zero-point energy, spin–orbit coupling, a Hubbard U or long-range dispersion forces. VASP gives the energies, forces and stresses, and our own optimiser moves the atoms and the cell, with the stress corrected for the finite cutoff. In our tests, runs on one structure settled in states up to 0.17 eV per atom apart, and volumes were up to 8% too small.", "caveats": ["In our tests on magnetic metals, MS2's runs in VASP on one structure settled in states up to 0.17 eV per atom apart."]}, "structure": {"cell": {"a": 5.592}, "sites": [["Co", "8c", 0.25, 0.25, 0.25], ["Fe", "4a", 0, 0, 0], ["Si", "4b", 0.5, 0.5, 0.5]], "relaxed_in": "MS2", "starting_structure": "a calculated one from the Materials Project", "before_relaxation": {"space_group": "Fm-3m", "cell": {"a": 5.599}, "sites": [["Co", "8c", 0.25, 0.25, 0.25], ["Fe", "4a", 0, 0, 0], ["Si", "4b", 0.5, 0.5, 0.5]]}}, "values": {"volume_Å3_per_atom": 10.93, "density_g_per_cm3": 7.67, "formation_energy_eV_per_atom": -0.37, "band_gap_eV": 0.0, "magnetic_order": "ferromagnetic", "net_spin_moment_μB_per_formula_unit": 5.91, "largest_atomic_spin_moment_μB": 2.97}, "notes_on_the_results": {"notes": ["Relaxed Co₂FeSi: space group Fm-3m, 4 atoms in the primitive cell, 10.93 Å³ per atom, 7.67 g/cm³", "Neighbours: Co has 4 Fe at 2.42 Å, 4 Si at 2.42 Å and 6 Co at 2.80 Å. Fe has 8 Co at 2.42 Å and 6 Si at 2.80 Å. Si has 8 Co at 2.42 Å and 6 Fe at 2.80 Å. The shortest Fe–Fe distance is 3.95 Å and Si–Si 3.95 Å.", "Formation energy: −0.370 eV per atom, from ferromagnetic fcc Co (space group Fm-3m, not its usual form), ferromagnetic bcc Fe (space group Im-3m) and Si (space group Fd-3m).", "Magnetism: ferromagnetic, with a net moment of 5.91 μB per formula unit (μ₀M = 1.575 T). The moments within atomic spheres, whose radii are about 0.4 of each atom's shortest bond and so grow with it, are Co 1.49, Fe 2.97 μB.", "This is the lowest state found from nine collinear starts. On the structure relaxed from parallel spins, rougher runs with fewer k-points give the states these energies in meV per Co or Fe atom, by the share of pairs that are opposed: parallel, 0; 1/4 of Co–Fe at 2.42 Å and 1/3 of Co–Co at 2.79 Å, +127; 1/4 of Co–Fe at 2.42 Å and half of Co–Co at 2.79 Å, +147; Co opposed to Fe (all of Co–Fe at 2.42 Å and none of Co–Co at 2.79 Å) (0.8 μB on Co and 2.0 μB on Fe), +292. With each relaxed and with the full k-points, the best other state of short period lies 145 meV per Co or Fe atom higher. An order that turns over less often, as with two layers up and two down, or unevenly, as with one spin in four, lies closer to parallel spins, at +127 meV per Co or Fe atom in the rougher runs, but isn't counted as the best other state. The list leaves out further states, from +215 up.", "Band gap (MS2): none, so it is a metal. The density of states at the Fermi level, averaged over about 0.1 eV, is 0.38 per eV per atom. Its spin polarisation is 21%, in favour of the minority spin. It isn't a half-metal: the minority spin has a gap of 1.12 eV, but the Fermi level lies 0.12 eV above it."]}, "run_times": {"this_calculation": ["VASP, MS2 single point, 9 runs (light settings): from 48 s (4 atoms, 5×5×5 k-mesh, spin-polarised) to 18 min (8 atoms, 256 k-points, spin-polarised) on 4 vCPUs, summing to 66 min.", "VASP, MS2 single point, 2 runs (spin-polarised): 7.3 min (8 atoms, 500 k-points) and 9.0 min (16 atoms, 128 k-points, light settings) on 16 vCPUs (AMD EPYC).", "The learned potential PET-OMat, finite-difference Hessian to precondition DFT's relaxation, 4 runs: from 8 s (4 atoms) to 9 s (8 atoms) on 4 vCPUs (AMD EPYC), summing to 33 s.", "VASP, MS2 relaxation (4 atoms, 432 k-points, spin-polarised, 3 steps): 5.6 min on 4 vCPUs (AMD EPYC).", "VASP, MS2 relaxation, 3 runs (spin-polarised): from 9.3 min (4 atoms, 14×14×14 k-mesh, 3 steps) to 22 min (8 atoms, 216 k-points, 6 steps) on 16 vCPUs (AMD EPYC), summing to 43 min.", "VASP, MS2 single point with band energies (4 atoms, 14×14×14 k-mesh, bands at 108 k-points, spin-polarised): 6.6 min on 16 vCPUs (AMD EPYC).", "Together these used 22 vCPU-hours."]}}